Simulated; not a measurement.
{"material": "amorphous SiO₂/largely crystalline HfO₂ with an oxide layer of 75% Sr and 25% Eu", "family": "dipole layers between amorphous silica and largely crystalline hafnia", "design": {"dopant": "Eu", "codopant": "Sr", "share": 75}, "added_cations_1e14_per_cm2": {"Eu": 1.81, "Sr": 5.44}, "method": "Learned potentials made this structure. NEP89 quenched the two films, and PET-MAD relaxed them, and then, with every mass set to 25 u, melted the middle of the stack at 5000 K, held it at 3200 K for 4.5 ps, cooled it to 1400 K in 9 ps and then to 100 K, and relaxed it. r²SCAN in VASP at 420 eV (PAW, Γ point, dipole correction) then relaxed it for up to 12 steps, towards 0.12 eV/Å. Atoms tagged 0 stayed where the potentials put them, and those tagged 2 moved as one body. A threshold shift is the vacuum step of a blank, which is the same stack with a layer of HfO₂, less this stack's. The learned potential is poor for open 4f shells, so it melted Y in place of Eu, and only the DFT relaxation tells the two apart. There Eu is trivalent, with its 4f electrons held in the core, so their levels are left out of the gap. Our DFT code has no PAW file of Eu, Gd or Yb with 4f in the core, so VASP calculated these cells. The undoped ones are our DFT code's.", "check_against_measurements": "This method missed its check: for six elements, differences between mean shifts were 0.32 V off, where 0.25 was allowed and predicting no change gives 0.44. That supports a large change's direction, and not its size. The other quantities are unchecked. No measured shift was compared for Eu. Measured with Sr alone, in other stacks: the most negative of five caps of unknown dose (Kirsch et al., Applied Physics Letters, 2008), whose shifts were 0.25 to 0.6 V in size (Sivasubramani et al., VLSI Symposium 2007).", "limits": "There is no silicon channel, gate metal or fixed charge, and the layer was put at the interface by hand. The potentials have no explicit long-range electrostatics. PET-MAD's energies favour large dipoles more than r²SCAN's do, so it probably exaggerates differences between layers. The slab's free faces can set its gap. The melt's height is fixed by an assumed volume for each oxide, which the added thickness mostly repeats.", "note": "This is one small glass. Its step scatters from glass to glass by 0.6 to 1.2 V, depending on the layer, so only the mean of many is a prediction. A state's shares are of its weight inside VASP's PAW spheres, and another division would give other shares.", "zero_of_the_shifts": "The blank only adds HfO₂ to HfO₂, which should shift nothing, yet its vacuum step lies 0.26 ± 0.05 V from that of the stack with no layer, for an unknown cause. So the zero of these shifts is unsure by about that much, and those from the blank were mostly more negative than the measured ones.", "threshold_shift_of_all_cells_V": {"mean": -1.008, "standard_error": 0.083, "cells": 128, "mean_from_the_stack_with_no_layer": -0.743}, "r2SCAN": {"vacuum_step_hafnia_less_silica_eV": -2.137, "slab_gap_eV": 3.313, "highest_filled_state_shares": {"O": 0.97, "Si": 0.01, "Hf": 0.0, "Eu": 0.0, "Sr": 0.02}, "lowest_empty_state_shares": {"O": 0.14, "Si": 0.0, "Hf": 0.86, "Eu": 0.0, "Sr": 0.0}, "threshold_shift_V": 0.276, "largest_force_left_eV_per_angstrom": 0.314, "dopants": {"Eu": {"effective_coordination_number": 4.82, "oxygen_bond_angstrom": 2.289, "share_of_its_oxygens_on_Si": 0.78, "share_of_its_oxygens_on_Hf": 0.22}, "Sr": {"effective_coordination_number": 5.53, "oxygen_bond_angstrom": 2.527, "share_of_its_oxygens_on_Si": 0.65, "share_of_its_oxygens_on_Hf": 0.38}}, "Si_O_Si_bridges": 41, "oxygens_on_one_Si": 14, "O_O_bonds": 0}, "structure_from_the_learned_potentials": {"cell_angstrom": [10.5, 10.5, 29.0], "elements": "O O O O Si O Si O O O O O Si O O Si Si Si O Si Si O O O Si O Si O O Si O O O Si O O O O O Si Si O O Si O O O O O Si Si O O O O O O Si Si O Si O O O Si Si O O Si O O Si O Hf Hf O O O O O O O O O O O O Hf O O Hf Hf O O O Hf Hf O O Hf O Hf Hf O Hf Hf Hf Hf O O Hf O Hf O O O O O O O O O O Hf O O O O Hf Hf Hf Hf O O O O Hf O Hf O O Hf O O O O O O Eu O O Sr Sr Sr Eu O Sr O Sr Sr O", "tags": "01001111001000010100011011110001001000001110110010001011111100011010110121211222221112211222122211121112112111222212111121112122211212222221211111111111111111111", "positions_angstrom": [[7.958, 3.794, 7.585], [6.253, 9.047, 10.125], [5.118, 6.359, 5.285], [9.864, 5.05, 6.034], [2.926, 9.644, 9.507], [0.738, 2.841, 9.675], [3.846, 5.387, 13.288], [7.531, 9.984, 12.383], [9.252, 0.925, 7.737], [0.346, 1.408, 5.604], [3.652, 3.845, 12.889], [6.62, 9.999, 7.599], [1.799, 3.466, 8.548], [5.679, 4.941, 7.374], [5.818, 0.955, 5.426], [8.808, 9.657, 13.422], [1.825, 1.175, 6.281], [6.704, 10.445, 10.986], [1.164, 7.209, 6.492], [4.845, 2.131, 5.977], [5.746, 4.946, 5.741], [6.593, 3.859, 9.64], [8.526, 4.425, 11.363], [1.703, 10.051, 6.287], [0.946, 1.388, 10.326], [5.601, 0.938, 11.596], [6.747, 5.169, 14.727], [7.825, 6.45, 9.758], [5.318, 7.782, 7.615], [0.31, 5.913, 7.066], [3.46, 8.271, 5.94], [2.629, 5.702, 14.317], [8.858, 8.914, 8.766], [5.643, 9.071, 8.548], [3.163, 8.707, 10.785], [2.117, 8.838, 8.366], [7.311, 4.863, 5.277], [4.976, 3.59, 5.225], [1.847, 2.175, 7.569], [2.095, 8.552, 6.767], [9.194, 7.349, 9.377], [9.07, 8.119, 13.266], [7.754, 0.616, 9.943], [9.296, 1.217, 6.107], [6.097, 5.45, 11.529], [3.189, 3.758, 9.204], [4.357, 10.012, 8.866], [9.771, 6.56, 8.092], [10.141, 4.835, 13.392], [6.4, 3.652, 8.058], [5.002, 7.804, 6.015], [8.697, 2.614, 5.531], [4.721, 5.943, 17.963], [8.28, 0.032, 5.558], [10.281, 0.322, 10.025], [9.196, 2.388, 12.98], [10.144, 7.327, 10.66], [9.001, 0.02, 9.061], [8.865, 4.016, 12.904], [1.886, 8.248, 13.017], [6.719, 10.214, 5.962], [3.318, 1.574, 5.703], [5.481, 2.404, 7.487], [1.131, 1.681, 11.941], [0.057, 1.529, 13.171], [8.514, 4.124, 6.089], [2.33, 0.579, 9.99], [6.064, 8.851, 5.337], [7.277, 5.115, 10.553], [4.414, 8.744, 13.176], [1.253, 4.799, 7.799], [3.289, 8.031, 12.256], [6.198, 2.385, 21.951], [8.956, 9.524, 19.61], [7.662, 2.382, 23.344], [9.541, 9.109, 17.692], [7.823, 3.782, 19.049], [0.944, 5.885, 21.954], [0.945, 9.39, 21.951], [0.947, 2.388, 21.961], [8.92, 9.398, 21.754], [3.709, 7.639, 23.71], [2.498, 3.892, 19.615], [10.143, 10.477, 13.048], [5.222, 5.61, 14.168], [6.515, 4.13, 23.773], [3.672, 9.399, 21.755], [0.59, 7.645, 18.039], [10.162, 4.134, 20.127], [3.707, 4.137, 23.721], [5.085, 7.633, 22.245], [7.667, 5.882, 23.343], [4.462, 9.226, 17.867], [1.27, 7.638, 23.763], [8.923, 2.386, 21.762], [5.079, 0.635, 22.243], [7.686, 9.898, 16.785], [2.961, 0.996, 18.384], [8.236, 0.751, 18.398], [10.329, 0.638, 22.246], [4.742, 0.638, 20.187], [5.884, 7.755, 18.311], [3.478, 9.602, 19.529], [6.52, 7.633, 23.769], [3.6, 5.747, 19.649], [4.299, 0.921, 16.669], [7.667, 9.387, 23.34], [3.889, 2.392, 19.577], [10.122, 0.609, 20.177], [10.027, 5.765, 17.987], [2.417, 5.885, 23.34], [6.194, 9.384, 21.955], [2.416, 2.386, 23.348], [8.955, 4.137, 23.717], [1.655, 9.094, 19.011], [1.263, 0.635, 23.772], [2.104, 3.965, 16.766], [4.09, 2.046, 15.026], [9.783, 7.603, 19.997], [6.201, 0.593, 16.231], [8.954, 0.634, 23.718], [7.119, 9.029, 19.17], [5.016, 4.193, 20.06], [8.86, 5.681, 19.611], [6.512, 0.635, 23.769], [1.936, 6.257, 18.761], [3.705, 0.638, 23.717], [1.266, 4.139, 23.775], [10.332, 7.638, 22.241], [9.158, 2.261, 19.396], [6.138, 4.364, 18.084], [10.331, 4.135, 22.249], [7.624, 6.431, 14.534], [8.922, 5.888, 21.757], [8.959, 7.639, 23.71], [3.674, 5.883, 21.757], [2.416, 9.39, 23.338], [3.672, 2.39, 21.763], [5.079, 4.132, 22.248], [0.016, 2.522, 18.021], [6.196, 5.881, 21.958], [1.006, 4.284, 18.28], [4.503, 7.671, 20.035], [7.102, 6.186, 18.861], [7.435, 3.936, 13.782], [3.031, 10.238, 15.736], [0.937, 1.78, 14.488], [6.561, 4.453, 16.174], [2.344, 3.508, 14.769], [5.01, 2.657, 17.927], [3.69, 6.461, 12.06], [0.955, 0.271, 16.94], [3.388, 7.797, 15.572], [2.991, 0.294, 13.439], [0.184, 6.89, 12.698], [8.365, 10.227, 14.892], [6.557, 7.488, 12.705], [1.211, 8.048, 16.326], [6.538, 1.611, 14.026], [4.583, 3.15, 10.833], [6.646, 8.272, 16.576]]}, "structure_after_r2SCAN": {"cell_angstrom": [10.5, 10.5, 29.0], "elements": "O O O O Si O Si O O O O O Si O O Si Si Si O Si Si O O O Si O Si O O Si O O O Si O O O O O Si Si O O Si O O O O O Si Si O O O O O O Si Si O Si O O O Si Si O O Si O O Si O Hf Hf O O O O O O O O O O O O Hf O O Hf Hf O O O Hf Hf O O Hf O Hf Hf O Hf Hf Hf Hf O O Hf O Hf O O O O O O O O O O Hf O O O O Hf Hf Hf Hf O O O O Hf O Hf O O Hf O O O O O O Eu O O Sr Sr Sr Eu O Sr O Sr Sr O", "tags": "01001111001000010100011011110001001000001110110010001011111100011010110121211222221112211222122211121112112111222212111121112122211212222221211111111111111111111", "positions_angstrom": [[7.958, 3.794, 7.585], [6.211, 8.968, 10.09], [5.118, 6.359, 5.285], [9.864, 5.05, 6.034], [2.915, 9.654, 9.506], [0.763, 2.855, 9.706], [3.448, 5.168, 13.097], [7.137, 9.828, 12.374], [9.252, 0.925, 7.737], [0.346, 1.408, 5.604], [3.268, 3.639, 12.674], [6.62, 9.999, 7.599], [1.799, 3.466, 8.548], [5.679, 4.941, 7.374], [5.818, 0.955, 5.426], [8.374, 9.47, 13.391], [1.825, 1.175, 6.281], [6.566, 10.376, 10.921], [1.164, 7.209, 6.492], [4.845, 2.131, 5.977], [5.746, 4.946, 5.741], [6.59, 3.864, 9.64], [8.371, 4.608, 11.442], [1.703, 10.051, 6.287], [0.876, 1.381, 10.317], [5.433, 0.888, 11.421], [6.294, 4.789, 14.586], [7.726, 6.446, 9.61], [5.318, 7.782, 7.615], [0.31, 5.913, 7.066], [3.46, 8.271, 5.94], [2.155, 5.511, 14.027], [8.858, 8.914, 8.766], [5.643, 9.071, 8.548], [3.078, 8.694, 10.779], [2.117, 8.838, 8.366], [7.311, 4.863, 5.277], [4.976, 3.59, 5.225], [1.847, 2.175, 7.569], [2.095, 8.552, 6.767], [9.134, 7.331, 9.376], [8.584, 7.916, 13.364], [7.708, 0.549, 9.974], [9.296, 1.217, 6.107], [5.925, 5.529, 11.418], [3.208, 3.763, 9.15], [4.357, 10.012, 8.866], [9.771, 6.56, 8.092], [9.877, 4.325, 13.493], [6.4, 3.652, 8.058], [5.002, 7.804, 6.015], [8.697, 2.614, 5.531], [3.797, 5.515, 17.528], [8.28, 0.032, 5.558], [10.248, 0.311, 9.974], [8.699, 2.146, 12.542], [9.932, 7.254, 10.759], [8.95, 0.006, 9.045], [8.52, 3.775, 12.82], [1.537, 8.026, 12.81], [6.719, 10.214, 5.962], [3.318, 1.574, 5.703], [5.481, 2.404, 7.487], [0.781, 1.604, 11.965], [-0.494, 1.298, 12.977], [8.514, 4.124, 6.089], [2.288, 0.565, 10.088], [6.064, 8.851, 5.337], [7.154, 5.209, 10.496], [3.995, 8.505, 13.221], [1.253, 4.799, 7.799], [2.992, 7.821, 12.141], [5.17, 1.942, 21.481], [8.104, 9.057, 19.163], [6.635, 1.94, 22.874], [8.673, 8.648, 17.247], [6.837, 3.348, 18.731], [-0.083, 5.442, 21.484], [-0.082, 8.947, 21.481], [-0.08, 1.945, 21.491], [7.893, 8.955, 21.284], [2.681, 7.196, 23.24], [1.517, 3.489, 19.19], [9.707, 10.216, 12.859], [4.83, 5.348, 13.982], [5.488, 3.688, 23.303], [2.644, 8.956, 21.285], [-0.365, 7.164, 17.361], [9.198, 3.71, 19.681], [2.68, 3.694, 23.251], [4.057, 7.19, 21.775], [6.64, 5.439, 22.873], [3.573, 8.824, 17.474], [0.243, 7.195, 23.293], [7.896, 1.943, 21.292], [4.051, 0.192, 21.773], [6.778, 9.465, 16.469], [1.972, 0.589, 17.996], [7.32, 0.316, 18.0], [9.302, 0.195, 21.776], [3.755, 0.211, 19.74], [4.962, 7.316, 17.868], [2.49, 9.184, 19.05], [5.493, 7.19, 23.299], [2.612, 5.335, 19.176], [3.412, 0.565, 16.294], [6.64, 8.944, 22.87], [2.884, 1.973, 19.15], [9.194, 0.178, 19.721], [9.066, 5.326, 17.527], [1.39, 5.442, 22.87], [5.167, 8.942, 21.485], [1.388, 1.944, 22.878], [7.927, 3.694, 23.247], [0.769, 8.583, 18.307], [0.236, 0.192, 23.302], [1.255, 3.534, 16.399], [3.328, 1.682, 14.685], [8.857, 7.151, 19.567], [5.297, 0.111, 15.866], [7.927, 0.192, 23.248], [6.276, 8.596, 18.606], [4.017, 3.78, 19.625], [7.926, 5.26, 19.158], [5.484, 0.192, 23.299], [0.98, 5.834, 18.247], [2.678, 0.195, 23.247], [0.239, 3.696, 23.305], [9.305, 7.195, 21.771], [8.189, 1.845, 18.983], [5.193, 3.934, 17.732], [9.304, 3.692, 21.779], [7.29, 5.978, 14.613], [7.894, 5.445, 21.287], [7.932, 7.196, 23.24], [2.647, 5.44, 21.287], [1.389, 8.947, 22.868], [2.645, 1.947, 21.293], [4.052, 3.689, 21.778], [-0.989, 2.148, 17.59], [5.168, 5.438, 21.488], [0.064, 3.869, 17.825], [3.544, 7.233, 19.581], [6.168, 5.757, 18.423], [7.03, 3.64, 13.579], [2.072, 9.929, 15.425], [0.099, 1.543, 14.433], [5.869, 3.91, 15.889], [1.541, 3.315, 14.306], [4.07, 2.233, 17.544], [3.399, 6.272, 11.883], [-0.067, 0.066, 16.476], [2.617, 7.588, 15.313], [2.371, -0.028, 13.133], [-0.21, 6.648, 12.919], [7.864, 10.077, 14.832], [6.15, 7.344, 12.93], [0.217, 7.234, 15.571], [5.862, 1.414, 13.881], [4.569, 3.123, 10.773], [5.686, 7.841, 16.123]]}, "run_times": ["melt and quench of 2 cells with the learned potential PET-MAD, 64 runs (161 atoms): 1,931 to 5,747 s each on 4 vCPUs (AMD EPYC, Intel Xeon).", "r²SCAN relaxation in VASP, 128 runs (161 atoms): 1,063 to 5,224 s each on 16 vCPUs (AMD EPYC, Intel Xeon).", "HSE06 single point in VASP, 4 runs (161 atoms): 1,303 to 2,457 s each on 16 vCPUs (AMD EPYC, Intel Xeon)."]}